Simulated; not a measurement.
{"formula": "La2MnSnSe5", "space_group": "Cmc2_1", "property": "electric field gradients and quadrupole couplings", "method": {"name": "r²SCAN+rVV10", "program": "dft", "known_error": "In our tests on 74 crystals, none a known magnet or with a U, 83 quadrupole couplings lay typically 10% from the measured ones, but small ones can be far off, and in four salts with nearly degenerate d orbitals Fe's Mössbauer splittings were mostly 1.6 to 3 times too large."}, "notes": ["The gradients are for atoms at rest. Vzz is the tensor's principal value of largest size. A coupling is the size of eQVzz/h, for the isotope's tabulated quadrupole moment Q (Stone, IAEA, INDC(NDS)-0833, 2021). A site's number counts its element's sites in the structure's order.", "Spin–orbit coupling is left out, which can move the gradients at and beside Sn. In our tests it moved some heavy elements' by next to nothing, and Bi's in Bi₂Se₃ by over half.", "The gradients are those of the magnetic state, whose order, uneven filling of the orbitals or slight distortion can give a site a gradient or an asymmetry that the structure's symmetry forbids. Where it makes a site's atoms differ, the largest is given. An NQR line leaves out the hyperfine field of that order, which would split it.", "The remaining notes are on the crystal's structure and ground state.", "Without a U, the gap in r²SCAN+rVV10 of a compound with moments on an open d shell can be several times too narrow.", "r²SCAN+rVV10 can choose the wrong magnetic order, or give one to a crystal that really has none."], "caution": "Some of these results are doubtful; see the notes after them.", "structure": {"cell": {"a": 4.202, "b": 17.714, "c": 12.548}, "sites": [["La", "4a", 0, 0.1141, 0], ["La", "4a", 0, 0.1324, 0.3548], ["Mn", "4a", 0, 0.4574, 0.2689], ["Sn", "4a", 0, 0.1825, 0.6539], ["Se", "4a", 0, 0.004, 0.1898], ["Se", "4a", 0, 0.2873, 0.9947], ["Se", "4a", 0, 0.3226, 0.3332], ["Se", "4a", 0, 0.336, 0.6755], ["Se", "4a", 0, 0.4844, 0.9501]], "relaxed_in": "r²SCAN+rVV10", "starting_structure": "a calculated one from the Alexandria database"}, "values": {"sites": {"La1": {"Vzz_1e21_V_per_m2": -7.9, "asymmetry": 0.33, "isotope": "139La", "quadrupole_coupling_size_MHz": 39.4, "highest_NQR_line_MHz": 8.34}, "La2": {"Vzz_1e21_V_per_m2": 6.94, "asymmetry": 0.39, "isotope": "139La", "quadrupole_coupling_size_MHz": 34.6, "highest_NQR_line_MHz": 7.29}, "Mn": {"Vzz_1e21_V_per_m2": 1.73, "asymmetry": 0.8, "Vzz_axis": "at 83° to its shortest bond (to Se)", "isotope": "55Mn", "quadrupole_coupling_size_MHz": 13.8, "highest_NQR_line_MHz": 3.76}, "Sn": {"Vzz_1e21_V_per_m2": -9.33, "asymmetry": 0.02}, "Se1": {"Vzz_1e21_V_per_m2": -3.54, "asymmetry": 0.22}, "Se2": {"Vzz_1e21_V_per_m2": -10.3, "asymmetry": 0.11}, "Se3": {"Vzz_1e21_V_per_m2": 4.74, "asymmetry": 0.65}, "Se4": {"Vzz_1e21_V_per_m2": 8.01, "asymmetry": 0.27}, "Se5": {"Vzz_1e21_V_per_m2": -4.63, "asymmetry": 0.64}}}, "ground_state": {"method": "r²SCAN+rVV10", "program": "dft", "energy_above_hull_meV_per_atom": 39, "magnetic_order": "antiferromagnetic"}, "notes_on_the_results": {"notes": ["By Löwdin's projections, Mn's d orbitals hold 5.42 electrons, and dxy + dx²−y² − (dxz + dyz)/2 − dz² is +0.02, with z along the axis of Vzz. These counts move charge from anions to cations, so they compare only between sites with like neighbours, and to about 0.03 electron. A positive imbalance makes Vzz more positive, but uneven p orbitals, which aren't counted, often outweigh it.", "Where the asymmetry is near 1, Vzz's sign and axis say little."]}, "run_times": {"this_property": ["r²SCAN+rVV10 single point with electric field gradients (36 atoms, 48 k-points, spin-polarised): 2.9 min on 16 vCPUs (AMD EPYC).", "r²SCAN+rVV10 single point (36 atoms, 48 k-points, spin-polarised): 4.1 min on 16 vCPUs (AMD EPYC).", "Together these used 1.9 vCPU-hours."]}}